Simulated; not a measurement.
{"formula": "ZrAl3", "space_group": "Pm-3m", "property": "surface energy and work function", "of": {"face": "(1 1 0)", "terminations": ["ZrAl, with 2 Al at 1.44 Å beneath it as cut", "2 Al, with ZrAl at 1.44 Å beneath it as cut"]}, "method": {"name": "r²SCAN on a slab", "program": "dft", "known_error": "In our r²SCAN tests, work functions were 0.2 eV too low on average and up to 0.7 (37 faces of 16 crystals), and five elements' mean surface energies within 21% of measurement; compounds' are untested."}, "notes": ["The surface stress is rough: in our test on one face of a metal, it went from 0.8 to 1.9 N/m with the mesh and the thickness.", "The cut breaks 25.4 Al–Al (2.89 Å) and 25.4 Zr–Al (2.89 Å) bonds per nm², for the two new faces together.", "The slab's two sides differ, so its energy and stress are their means, and any pair of numbers is in the order of the terminations.", "The slab is bare and stoichiometric. A learned potential (PET-OMat) chose its cut and starting positions, from which r²SCAN relaxed it, with its middle held. A reconstruction may have been missed, and no other thickness was tried.", "The remaining notes are on the crystal's structure and ground state.", "A real form can lie above another if it is made at high pressure or temperature. DFT can also misrank two forms, as r²SCAN puts rutile above anatase, and hcp Co above bcc."], "structure": {"cell": {"a": 4.086}, "sites": [["Zr", "1a", 0, 0, 0], ["Al", "3c", 0, 0.5, 0.5]], "relaxed_in": "r²SCAN", "starting_structure": "a calculated one from the Materials Project", "slab": {"atoms": 20, "thickness_A": 14.4, "surface_cell": {"a": 4.09, "b": 5.78, "gamma": 90.0}}}, "values": {"mean_surface_energy_J_per_m2": 1.58, "work_function_eV": [3.92, 4.1], "mean_tensile_surface_stress_averaged_over_directions_N_per_m": 1.8, "outer_atoms_move_out_from_slab_middle_A": [{"Al": 0.09, "Zr": -0.13}, {"Al": -0.02}]}, "measured": ["Measured on ZrAl3 (phase not stated): work function 3.31 eV (1400 K, approximate)."], "ground_state": {"method": "r²SCAN", "program": "dft", "energy_above_hull_meV_per_atom": 24, "magnetic_order": "none"}, "notes_on_the_results": {"notes": ["Another cut of this face gives 1.45 J/m².", "Another cut of this face gives 1.53 J/m².", "The remaining notes are on the crystal's structure and ground state.", "The crystal lies 24 meV per atom above another structure of this formula, a measured one (COD 2100751) in space group I4/mmm."]}, "run_times": {"this_property": ["The learned potential PET-OMat, first guess at the structure, which DFT may not use (4 atoms): 9 s on 4 vCPUs (AMD EPYC).", "The learned potential PET-OMat, screening and relaxations of candidate slabs, 3 runs (at most 112 atoms): from 21 s (1 face) to 76 s (8 faces) on 16 vCPUs, summing to 2.1 min.", "r²SCAN relaxation in a fixed cell (28 atoms, 49 k-points, cell with vacuum, 5 steps): 10 s on 16 vCPUs (AMD EPYC).", "r²SCAN single point (28 atoms, 100 k-points, cell with vacuum): 6 s on 16 vCPUs (AMD EPYC).", "r²SCAN single point (4 atoms, 2,800 k-points): 21 s on 4 vCPUs (Intel Xeon 6975P-C).", "r²SCAN relaxation in a fixed cell, 4 runs (cell with vacuum): from 14 s (16 atoms, 81 k-points, 5 steps) to 45 s (40 atoms, 35 k-points, 4 steps) on 16 vCPUs, summing to 1.7 min.", "r²SCAN single point, 4 runs: from 10 s (4 atoms, 3,136 k-points) to 32 s (8 atoms, 1,610 k-points) on 4 vCPUs (AMD EPYC), summing to 91 s.", "r²SCAN single point, 3 runs (cell with vacuum): from 14 s (20 atoms, 140 k-points) to 43 s (40 atoms, 70 k-points) on 16 vCPUs (AMD EPYC), summing to 86 s.", "Together these used 96 vCPU-minutes.", "These runs were for 5 cuts of its faces together."]}}